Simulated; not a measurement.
{"formula": "Ca3In2NpN6", "space_group": "C2/m", "property": "effective masses", "method": {"name": "r²SCAN without spin–orbit coupling or phonons, as the bare bands' conductivity masses, averaged over each edge's carriers at 300 K", "program": "The DFT code and BoltzTraP2 26.3.1"}, "notes": ["A carrier's mass is the harmonic mean over directions.", "The distance to the next band is the least at one k-point, among the states within 0.1 eV of the edge.", "The masses are averaged over magnetic domains.", "The moments are held in their order, which a real crystal may have lost at 300 K. Another order, even of nearly the same energy, can halve or double a heavy mass.", "In reality an actinide's 5f bands are much changed by spin–orbit coupling and by correlation, which are left out, so the figures for any edge that is made of them are only a rough guide.", "The remaining notes are on the crystal's structure and ground state.", "A partly filled 5f shell has several states in r²SCAN, and a calculation can end in one that is up to 0.1 eV per atom above the lowest, with another gap and another ranking of the magnetic orders.", "The ground state's moments on neptunium are the spins alone, without the orbital moments that spin–orbit coupling brings. The real moments on neptunium, and their order, may be quite different, or they may vanish.", "r²SCAN puts the filled 5f levels of neptunium too high and the empty ones too low, so the real gap may be much wider than r²SCAN's.", "With spin–orbit coupling a gap in r²SCAN is usually too narrow, so it needn't be nearer the real one than the gap without.", "r²SCAN can choose the wrong magnetic order, or give one to a crystal that really has none."], "caution": "Some of these results are doubtful; see the notes after them.", "values": {"electron_mass_mₑ": 2.4, "electron_masses_by_direction_mₑ": {"normal to the bc plane": 1.9, "along b": 2.1, "along c": 3.6}, "electron_density_of_states_mass_mₑ": 4.0, "effective_density_of_conduction_states_at_300_K_per_cm3": 2e+20, "distance_to_the_next_conduction_band_of_its_spin_eV": 0.01, "hole_mass_mₑ": 6.2, "hole_masses_by_direction_mₑ": {"at 8° from [10−1]": 3.8, "at 6° from [101]": 8.7, "along b": 8.9}, "hole_density_of_states_mass_mₑ": 11, "effective_density_of_valence_states_at_300_K_per_cm3": 8.9e+20, "distance_to_the_next_valence_band_of_its_spin_eV": 0.0}, "structure": {"cell": {"a": 5.767, "b": 10.073, "c": 5.953, "beta": 108.37}, "sites": [["Ca", "2a", 0, 0, 0], ["Ca", "4g", 0, 0.3287, 0], ["In", "4h", 0, 0.1673, 0.5], ["Np", "2d", 0, 0.5, 0.5], ["N", "4i", 0.2658, 0, 0.7237], ["N", "8j", 0.2346, 0.3427, 0.7273]], "relaxed_in": "r²SCAN", "starting_structure": "a calculated one from the Alexandria database"}, "ground_state": {"method": "r²SCAN", "program": "dft", "energy_above_hull_meV_per_atom": 24, "magnetic_order": "antiferromagnetic", "kind_of_order_is_decided_in_this_method": false}, "notes_on_the_results": {"notes": ["The magnetic cell is twice as large as the crystal's primitive cell. That folds the bands, so the next band can be the same one, brought from another wavevector.", "The interpolation failed our checks on a uniform k-mesh of 168 points, so these masses are from one of 450, with any finer points near the band edges.", "The remaining notes are on the crystal's structure and ground state.", "The magnetic order is undecided, since the lowest states are too close to rank with confidence.", "The gap depends on the order: in r²SCAN and on the same k-points, another state, with a net moment of 1.0 μB per formula unit, has a gap that is 0.10 eV narrower."], "on_the_method": {"known_error": "We have no test on magnets or on bands as narrow as its holes', whose masses depend strongly on the functional, and whose real carriers often hop as small polarons."}}, "run_times": {"this_property": ["r²SCAN single point with band energies, 14 runs (24 atoms, 144 k-points, spin-polarised): from 82 s (bands at 1 k-point) to 4.9 min (bands at 403 k-points) on 16 vCPUs (Intel Xeon), summing to 45 min.", "BoltzTraP2, band interpolation and Boltzmann transport (24 atoms, 28 bands, 613 irreducible k-points): 16 s on 4 vCPUs (AMD EPYC).", "BoltzTraP2, band interpolation and Boltzmann transport (24 atoms, 28 bands, 1,769 irreducible k-points): 36 s on 32 vCPUs (AMD EPYC).", "Together these used 12 vCPU-hours."]}}